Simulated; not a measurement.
{"formula": "Li2BaTiSe4", "space_group": "I-42m", "property": "orbital make-up of the electronic states", "method": {"name": "r²SCAN+rVV10, with Löwdin's projections of the states", "program": "our DFT code", "known_error": "In our tests on 61 crystals, our DFT code and VASP agreed within 0.05 eV on a centre and 1 point on a share nine times in ten, but another choice of orbitals often changes a share by 10 to 60% of itself, and typically moves a centre by 0.1 eV, or by 0.3 for an early metal's d and 0.7 for a metal's p."}, "notes": ["Our DFT code projects the states on free atoms' orbitals, made orthogonal by Löwdin's method, and our own script averages over energy, so counts and shares are approximate.", "A shell's centre is the mean energy of the middle 80% of its filled states, over all its element's atoms, and its marks are the means around their 10% and 90% points. Its count includes its share of the bonds, so a formally empty shell has one too.", "Energies are from the valence-band top, and states are counted down to −17 eV. A shell may have gaps between its marks, so its centre is a mean and needn't be a level. Weight in a distant band can pull a mark far out, and the centre too.", "The shares of the highest filled and the lowest empty state are means over any states that are degenerate with them. Those within 0.3 eV can differ, since a flatter band nearby can outweigh that state.", "The rest of the states lies in shells that aren't named, such as most elements' outer s, or in no orbital, as between the atoms. Most metals' empty p shells aren't projected on, so their neighbours' counts and shares take in part of that weight.", "The empty d shell of Ba is projected on for the shares, and not for the counts.", "The d shell of Ba is wide enough to take in part of the neighbours' states, so its weight in the filled states can be too high.", "These states are calculated without spin–orbit coupling, which would split Ba 5p and Se 4p.", "The remaining notes are on the crystal's structure and ground state.", "The gap in r²SCAN+rVV10 is typically 20 to 30% too narrow, by our tests."], "values": {"filled_shells": {"Ba 5p": {"electrons_per_atom": 6.0, "centre_eV": -12.41, "lower_mark_eV": -12.9, "upper_mark_eV": -11.5}, "Ti 3d": {"electrons_per_atom": 2.6, "centre_eV": -1.93, "lower_mark_eV": null, "upper_mark_eV": -1.1}, "Se 4p": {"electrons_per_atom": 5.0, "centre_eV": -1.8, "lower_mark_eV": -3.0, "upper_mark_eV": -0.7}}, "shares_within_0.3_eV_of_the_valence_band_top_percent": {"Se 4p": 96, "Ti 3d": 1, "the rest": 2}, "shares_within_0.3_eV_of_the_conduction_band_bottom_percent": {"Ti 3d": 77, "Se 4p": 12, "Ba 5d": 5, "the rest": 6}, "shares_of_the_highest_filled_state_percent": {"Se 4p": 99, "the rest": 1}, "shares_of_the_lowest_empty_state_percent": {"Ti 3d": 79, "Ba 5d": 6, "Se 4p": 5, "the rest": 10}}, "structure": {"cell": {"a": 7.01, "c": 8.417}, "sites": [["Li", "4d", 0, 0.5, 0.25], ["Ba", "2a", 0, 0, 0], ["Ti", "2b", 0, 0, 0.5], ["Se", "8i", 0.1966, 0.1966, 0.3359]], "relaxed_in": "r²SCAN+rVV10", "starting_structure": "a calculated one from the Alexandria database"}, "ground_state": {"method": "r²SCAN+rVV10", "program": "our DFT code", "energy_above_hull_meV_per_atom": 34, "magnetic_order": "none"}, "notes_on_the_results": {"notes": ["Part of Ti 3d lies far down, among the s bands, which pull its lower mark down to −5.3 eV, so that isn't given as a value.", "The highest energy at which Ba 5p holds most of the states is −12.36 eV, with no empty range between that and the next filled states."]}, "run_times": {"this_property": ["Our DFT code, r²SCAN+rVV10 single point with density of states, 2 runs (8 atoms, 5×5×5 k-mesh, 11×11×11 k-mesh for the density of states): 20 to 35 s each on 16 vCPUs.", "Of these, the runs added for the analysis of the shells (methods run: r²SCAN+rVV10) used 9.3 vCPU-minutes.", "Of these, the runs added for the analysis of the band edges (methods run: r²SCAN+rVV10) used 5.3 vCPU-minutes.", "A calculation may also rest on runs that weren't added for it."]}}